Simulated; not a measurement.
{"formula": "KCeON", "space_group": "R3m", "property": "electric field gradients and quadrupole couplings", "method": {"name": "r²SCAN", "program": "dft", "known_error": "In our tests on 74 crystals, 83 quadrupole couplings of various elements lay typically 10% from the measured ones, and within 25% four times in five, though small ones can be far off."}, "notes": ["The gradients are for atoms at rest. Vzz is the tensor's principal value of largest size. A coupling is the size of eQVzz/h, for the isotope's tabulated quadrupole moment Q (Stone, IAEA, INDC(NDS)-0833, 2021).", "Spin–orbit coupling is left out, which can move the gradients at and beside Ce. In our tests it moved some heavy elements' by next to nothing, and Bi's in Bi₂Se₃ by over half.", "The remaining notes are on the crystal's structure and ground state.", "The gap in r²SCAN is typically 20 to 30% too narrow, by our tests."], "structure": {"cell": {"a": 3.583, "c": 19.225}, "sites": [["K", "3a", 0, 0, 0], ["Ce", "3a", 0, 0, 0.171], ["O", "3a", 0, 0, 0.775], ["N", "3a", 0, 0, 0.5582]], "relaxed_in": "r²SCAN", "starting_structure": "a calculated one from the Alexandria database"}, "values": {"sites": {"K": {"Vzz_1e21_V_per_m2": -2.95, "asymmetry": 0.0, "isotope": "39K", "quadrupole_coupling_size_MHz": 4.31, "highest_NQR_line_MHz": 2.15}, "Ce": {"Vzz_1e21_V_per_m2": 27.2, "asymmetry": 0.0}, "O": {"Vzz_1e21_V_per_m2": 0.71, "asymmetry": 0.0, "isotope": "17O", "quadrupole_coupling_size_MHz": 0.441, "highest_NQR_line_MHz": 0.132}, "N": {"Vzz_1e21_V_per_m2": 1.56, "asymmetry": 0.0, "Vzz_axis": "along c", "isotope": "14N", "quadrupole_coupling_size_MHz": 0.773, "highest_NQR_line_MHz": 0.58}}}, "ground_state": {"method": "r²SCAN", "program": "dft", "energy_above_hull_meV_per_atom": 33, "magnetic_order": "none"}, "notes_on_the_results": {"notes": ["By Löwdin's projections, N's p orbital along the axis of Vzz holds 1.38 electrons, and the two across it 1.38 each on average. These counts move charge from anions to cations, so they compare only between sites with like neighbours, and to about 0.03 electron. In our tests an imbalance of under 0.2 electron followed the gradient poorly."]}, "run_times": {"this_property": ["r²SCAN single point with electric field gradients (4 atoms, 578 k-points): 10 s on 4 vCPUs (AMD EPYC).", "r²SCAN single point (4 atoms, 578 k-points): 29 s on 4 vCPUs (Intel Xeon).", "Together these used 2.6 vCPU-minutes."]}}